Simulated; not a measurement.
{"formula": "Zr2Rh2In3", "space_group": "C2/m", "property": "plasma frequency and Fermi velocity", "method": {"name": "r²SCAN", "program": "The DFT code and BoltzTraP2 26.3.1", "known_error": "In our tests on 28 metals, its plasma frequencies missed the measured ones by 13% in the median and were mostly too high, most of all in the magnets Fe and FeSn, at 1.7 and 2.6 times the measured."}, "notes": ["BoltzTraP2 interpolated the bands from 1102 irreducible k-points. The sums over the Fermi surface are at 300 K, without spin–orbit coupling. The plasma frequency is Drude's, unscreened. All electrons are taken to have one mean free path λ, which isn't calculated. Correlations that make electrons heavier are left out."], "structure": {"cell": {"a": 9.932, "b": 4.245, "c": 7.087, "beta": 111.27}, "sites": [["Zr", "4i", 0.3444, 0, 0.2001], ["Rh", "4i", 0.3419, 0, 0.8168], ["In", "2a", 0, 0, 0], ["In", "4i", 0.1241, 0, 0.4451]], "relaxed_in": "r²SCAN", "starting_structure": "a calculated one from the Alexandria database"}, "values": {"plasma_frequency_eV": 3.18, "rms_fermi_velocity_1e5_m_per_s": 3.87, "resistivity_times_mean_free_path_1e-16_ohm_m2": 20.9, "lowest_plasma_frequency_eV": 2.32, "highest_plasma_frequency_eV": 3.6, "resistivity_times_mean_free_path_along_best_axis_1e-16_ohm_m2": 16.4, "resistivity_times_mean_free_path_along_worst_axis_1e-16_ohm_m2": 33.8}, "ground_state": {"method": "r²SCAN", "program": "dft", "energy_above_hull_meV_per_atom": 76, "magnetic_order": "none"}, "notes_on_the_results": {"notes": ["The plasma frequency is 3.60 eV at 20° from c, 3.46 along b and 2.32 along [101], with a root mean square of 3.18. On their own k-mesh, these sums have 0.51 states per eV and atom at the Fermi level.", "The resistivity times λ is 16.4 × 10⁻¹⁶ Ω m² at 17° from c, 19.0 along b and 33.8 at 17° from the normal to the bc plane, with a harmonic mean of 20.9."]}, "run_times": {"this_property": ["r²SCAN single point with band energies, 5 runs (7 atoms, 384 k-points): from 12 s (bands at 396 k-points) to 30 s (bands at 1,102 k-points) on 16 vCPUs (Intel Xeon), summing to 99 s.", "BoltzTraP2, band interpolation and Boltzmann transport, 3 runs (7 atoms, 4 bands): from 3 s (144 irreducible k-points) to 8 s (1,102 irreducible k-points) on 4 vCPUs (AMD EPYC), summing to 15 s.", "Together these used 27 vCPU-minutes."]}}